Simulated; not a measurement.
{"formula": "Ni1.5Pd1.5B", "space_group": "Pnma", "property": "random alloy", "of": {"alloy": "(Ni1-xPdx)3B", "x": 0.5}, "method": {"name": "r²SCAN on a special quasirandom cell of 64 atoms, at 0 K and without the entropy of mixing", "program": "The DFT code, and icet 4.0 for the arrangement", "known_error": "We have no test on such alloys, and in our tests on eight alloys of two metals, the mixing energy missed the measured or fitted one by 17 meV per atom on average, and by 48 in Cu–Au."}, "notes": ["Neither end member was found to have moments, and the cell was calculated without spin.", "The distances are means over each shared site's 2 nearest atoms.", "Ni is spread evenly over 2 kinds of site, though real atoms may prefer one."], "structure": {"cell": {"a": 5.303, "b": 7.126, "c": 4.664}, "sites": [[{"Ni": 0.5, "Pd": 0.5}, "4c", 0.0335, 0.25, 0.1462], [{"Ni": 0.5, "Pd": 0.5}, "8d", 0.1791, 0.0679, 0.6668], ["B", "4c", 0.3844, 0.25, 0.9429]], "relaxed_in": "r²SCAN", "starting_structure": "one between the relaxed Ni3B and Pd3B, both begun in the structure of Ni3B, which is a measured one from the Crystallography Open Database"}, "values": {"mixing_energy_meV_per_atom": 81.7, "interaction_parameter_eV_per_shared_site": 0.436, "formation_energy_eV_per_atom": -0.172, "density_g_per_cm3": 9.74, "volume_Å3_per_atom": 11.01, "volume_above_vegards_law_percent": 1.6, "mean_nearest_neighbour_distances_Å": {"Ni–B": 2.04, "Pd–B": 2.17}}, "ground_state": {"method": "r²SCAN", "program": "dft", "energy_above_hull_meV_per_atom": 85}, "notes_on_the_results": {"notes": ["Among measured and predicted phases the hull is of Pd4B (C2/c), Ni2B (I4/mcm) and Ni3B (Pnma), and lies 3 meV per atom below the end members in this structure, from which the mixing energy is taken.", "The mixing energy takes the end members on the cell's own k-points, and would be 81.5 meV per atom with them on their usual meshes. In our tests on small cells of metals, the k-points left errors of up to 4 meV per atom in the mixing energy.", "The structure is the supercell's average, in Ni3B's symmetry, and the atoms lie up to 0.27 Å from its sites. A learned potential took the relaxation's first steps, and DFT finished it.", "The formation energy is relative to ferromagnetic fcc Ni, fcc Pd (ferromagnetic in r²SCAN, unlike the real metal; the moments lower that metal by about 10 meV per Pd atom) and α-rhombohedral B."]}, "run_times": {"this_property": ["r²SCAN single point, 10 runs (16 atoms): from 16 s (72 k-points, spin-polarised) to 74 s (240 k-points, spin-polarised, light settings) on 4 vCPUs, summing to 6.2 min.", "r²SCAN single point, 2 runs (16 atoms, 240 k-points, spin-polarised, light settings): 11 to 12 s each on 16 vCPUs (AMD EPYC).", "r²SCAN relaxation (16 atoms, 240 k-points, 8 steps): 29 s on 16 vCPUs (Intel Xeon).", "r²SCAN single point with band energies (16 atoms, 320 k-points, bands at 270 k-points): 36 s on 4 vCPUs (AMD EPYC 9R45).", "The learned potential PET-MAD, first guess at the structure, which DFT may not use (16 atoms): 14 s on 4 vCPUs (AMD EPYC).", "r²SCAN single point, 3 runs (16 atoms): from 22 s (48 k-points, spin-polarised) to 33 s (180 k-points, light settings) on 4 vCPUs (Intel Xeon), summing to 77 s.", "r²SCAN single point, 6 runs: from 6 s (16 atoms, 180 k-points, spin-polarised, light settings) to 7.5 min (64 atoms, 150 k-points) on 16 vCPUs, summing to 9.3 min.", "r²SCAN relaxation, 2 runs: 39 s (16 atoms, 200 k-points, 7 steps) and 5.5 min (64 atoms, 60 k-points, 5 steps) on 16 vCPUs (Intel Xeon).", "r²SCAN relaxation (16 atoms, 72 k-points, 5 steps): 34 s on 4 vCPUs (Intel Xeon).", "r²SCAN single point with band energies (16 atoms, 240 k-points, bands at 222 k-points): 40 s on 16 vCPUs (Intel Xeon).", "The learned potential PET-MAD, relaxations of the shaken end members, with the choice of their supercell (64 atoms): 45 s on 4 vCPUs (AMD EPYC).", "icet and the learned potential PET-MAD, search for a special quasirandom structure, and its relaxation to start DFT from (64 atoms): 78 s on 4 vCPUs (AMD EPYC).", "Together these used 5.3 vCPU-hours.", "Its runs, timed or not, include those on its pure end members."]}}